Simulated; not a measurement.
{"formula": "AuRu(PO4)2", "space_group": "P-1", "property": "band gap and magnetic moments under pressure", "method": {"name": "r²SCAN, from cells of slightly less and more volume with the shape and atoms relaxed, at 0 K", "program": "dft", "known_error": "In our tests of r²SCAN on nine mostly stiff crystals without moments, the gap's dE/d ln V was on average 1.0 eV from the measured one and its dE/dP 7 meV per GPa, though a soft crystal's error per GPa can be many times that, and those tests say nothing of a magnet's slopes."}, "notes": ["The slopes leave out spin–orbit coupling, which can change them.", "The remaining notes are on the crystal's structure and ground state.", "The magnetic orders were compared without spin–orbit coupling, which is strong on Ru, and can change which is lowest.", "r²SCAN can choose the wrong magnetic order, or give one to a crystal that really has none."], "caution": "Some of these results are doubtful; see the notes after them.", "values": {"gap_slope_with_pressure_meV_per_GPa": null, "gap_slope_with_log_volume_eV": null, "least_direct_gap_slope_with_log_volume_eV": null, "log_moment_slope_with_log_volume": -0.03, "hydrostatic_bulk_modulus_GPa": 49.8}, "structure": {"cell": {"a": 4.694, "b": 4.998, "c": 7.328, "alpha": 81.32, "beta": 87, "gamma": 64.5}, "sites": [["Au", "1a", 0, 0, 0], ["Ru", "1b", 0, 0, 0.5], ["P", "2i", 0.3524, 0.3135, 0.712], ["O", "2i", 0.2253, 0.2243, 0.5542], ["O", "2i", 0.2278, 0.2586, 0.9016], ["O", "2i", 0.2771, 0.8756, 0.2825], ["O", "2i", 0.2886, 0.6448, 0.6674]], "relaxed_in": "r²SCAN", "starting_structure": "a calculated one from the Alexandria database"}, "ground_state": {"method": "r²SCAN", "program": "dft", "energy_above_hull_meV_per_atom": 60, "band_gap_eV": 0.43, "band_gap_with_spin_orbit_eV": 0.39, "magnetic_order": "antiferromagnetic"}, "notes_on_the_results": {"notes": ["With 2% less and more volume (steps of 0.02 in ln V), and the shape and atoms relaxed, in the same magnetic order, the pressure changes by +1.13 and −0.86 GPa, which is a bulk modulus of 49.8 GPa. Each 1% of volume changes a by 0.27%, b by 0.32% and c by 0.68%, and the angles too.", "The r²SCAN gap changes by −35 meV when squeezed and by −74 meV when stretched. Those make no single slope. The squeezed side alone gives a dE/d ln V of 1.77 eV and the stretched side −3.72, and neither counts as a result.", "The least direct gap changes by +23 meV when squeezed and by −46 meV when stretched. Those make no single slope. The squeezed side alone gives a dE/d ln V of −1.13 eV and the stretched side −2.30, and neither counts as a result.", "The integral of the spin density's size, which is 0.24 μB per atom, changes by +0.02% when squeezed and by −0.10% when stretched, so d ln m/d ln V is −0.03.", "The remaining notes are on the crystal's structure and ground state.", "The crystal's relaxation began in space group C2/m with 12 atoms in the primitive cell, and didn't keep that symmetry.", "Against the structure on which the magnetic orders were first compared, the lowest one's relaxation strains the crystal by up to 7.1% and shifts atoms by up to 0.40 Å.", "Without a U, the gap in r²SCAN of a compound with moments on an open d shell can be several times too narrow."]}, "run_times": {"this_property": ["r²SCAN relaxation in a fixed cell, 11 runs (24 atoms, 144 k-points, spin-polarised): from 28 s (4 steps) to 85 s (6 steps) on 16 vCPUs (AMD EPYC), summing to 10 min.", "r²SCAN single point with band energies, 3 runs (24 atoms, 144 k-points, spin-polarised): from 33 s (bands at 84 k-points) to 38 s (bands at 69 k-points) on 16 vCPUs (AMD EPYC), summing to 1.7 min.", "Together these used 3.2 vCPU-hours."]}}